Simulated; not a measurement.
{"formula": "LaMgReO6", "space_group": "P312", "property": "electric field gradients and quadrupole couplings", "method": {"name": "r²SCAN", "program": "dft", "known_error": "In our tests on 74 crystals, 83 quadrupole couplings of various elements lay typically 10% from the measured ones, and within 25% four times in five, though small ones can be far off."}, "notes": ["The gradients are for atoms at rest. Vzz is the tensor's principal value of largest size. A coupling is the size of eQVzz/h, for the isotope's tabulated quadrupole moment Q (Stone, IAEA, INDC(NDS)-0833, 2021). The gradients are calculated with harder PAW data than usual, which can change the gradients at elements other than Re by about a tenth.", "Spin–orbit coupling is left out, which can move the gradients at and beside Re. In our tests it moved some heavy elements' by next to nothing, and Bi's in Bi₂Se₃ by over half.", "The remaining notes are on the crystal's structure and ground state.", "The gap in r²SCAN is typically 20 to 30% too narrow, by our tests."], "caution": "Some of these results are doubtful; see the notes after them.", "values": {"sites": {"La": {"Vzz_1e21_V_per_m2": -4.55, "asymmetry": 0.0, "isotope": "139La", "quadrupole_coupling_size_MHz": 22.7, "highest_NQR_line_MHz": 4.85}, "Mg": {"Vzz_1e21_V_per_m2": 0.143, "asymmetry": 0.0, "isotope": "25Mg", "quadrupole_coupling_size_MHz": 0.688, "highest_NQR_line_MHz": 0.206}, "Re": {"Vzz_1e21_V_per_m2": 0.86, "asymmetry": 0.0, "Vzz_axis": "along c", "isotope": "187Re", "quadrupole_coupling_size_MHz": 40.1, "highest_NQR_line_MHz": 12.0}, "O": {"Vzz_1e21_V_per_m2": -2.45, "asymmetry": 0.91, "isotope": "17O", "quadrupole_coupling_size_MHz": 1.52, "highest_NQR_line_MHz": 0.407}}}, "structure": {"cell": {"a": 5.2, "c": 5.117}, "sites": [["La", "1a", 0, 0, 0], ["Mg", "1d", "1/3", "2/3", 0.5], ["Re", "1f", "2/3", "1/3", 0.5], ["O", "6l", 0.3843, 0.0258, 0.7092]], "relaxed_in": "r²SCAN", "starting_structure": "a calculated one from the Alexandria database"}, "ground_state": {"method": "r²SCAN", "program": "dft", "energy_above_hull_meV_per_atom": 29, "magnetic_order": "none"}, "notes_on_the_results": {"notes": ["By Löwdin's projections, Re's d orbitals hold 4.48 electrons, and dxy + dx²−y² − (dxz + dyz)/2 − dz² is +0.03, with z along the axis of Vzz. These counts move charge from anions to cations, so they compare only between sites with like neighbours, and to about 0.03 electron. A positive imbalance makes Vzz more positive, but uneven p orbitals, which aren't counted, often outweigh it.", "Where the asymmetry is near 1, Vzz's sign and axis say little."]}, "run_times": {"this_property": ["r²SCAN single point with electric field gradients (9 atoms, 392 k-points, 800 eV cutoff): 32 s on 4 vCPUs (Intel Xeon).", "r²SCAN single point (9 atoms, 392 k-points): 19 s on 4 vCPUs (Intel Xeon).", "Together these used 3.4 vCPU-minutes."]}}